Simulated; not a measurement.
{"formula": "YFeGe2O7", "space_group": "C2/m", "property": "band gap", "method": {"name": "HSE06, without phonons or spin–orbit coupling", "program": "dft", "known_error": "In our tests on 44 magnetic insulators of 3d metals, HSE06 missed the measured gap, mostly an edge of absorption, by 0.7 eV on average, and was usually too wide."}, "notes": ["Whether the gap is direct is judged in the zone of the magnetic cell, which is twice as large as the crystal's primitive cell and folds its bands.", "Excitations within a partly filled d shell can absorb light far below this gap.", "The remaining notes are on the crystal's structure and ground state.", "r²SCAN+U can choose the wrong magnetic order, or give one to a crystal that really has none."], "structure": {"cell": {"a": 10.761, "b": 8.515, "c": 6.712, "beta": 117.64}, "sites": [["Y", "4g", 0, 0.2112, 0], ["Fe", "4h", 0, 0.3029, 0.5], ["Ge", "4i", 0.2211, 0, 0.516], ["Ge", "4i", 0.3006, 0, 0.0707], ["O", "4i", 0.1303, 0, 0.0297], ["O", "4i", 0.3167, 0, 0.8142], ["O", "4i", 0.3682, 0, 0.4648], ["O", "8j", 0.1122, 0.3217, 0.8297], ["O", "8j", 0.1125, 0.1649, 0.4036]], "relaxed_in": "r²SCAN+U (U = 2.5 eV on Fe)", "starting_structure": "a measured one from the Crystallography Open Database"}, "values": {"band_gap_eV": 4.18, "gap_type": "indirect, but nearly direct", "least_direct_gap_eV": 4.21, "sizes_of_the_largest_moments_within_atomic_spheres_μB": {"Fe": 4.05}}, "ground_state": {"method": "r²SCAN+U", "program": "dft", "energy_above_hull_meV_per_atom": 24, "band_gap_eV": 3.07, "magnetic_order": "antiferromagnetic"}, "notes_on_the_results": {"notes": ["The remaining notes are on the crystal's structure and ground state.", "The crystal's relaxation began in space group P2_1/m with 44 atoms in the primitive cell, and ended within 0.03 Å of the higher symmetry of space group C2/m."]}, "run_times": {"this_property": ["HSE06 single point with band energies (44 atoms, 15 k-points, bands at 6 k-points, spin-polarised): 94 s on 32 vCPUs (AMD EPYC)."]}}